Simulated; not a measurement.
{"property": "adsorption energy", "adsorbate": "C4F8", "adsorbate_name": "octafluorocyclobutane", "adsorbate_formula": "C4F8", "surface": "α-cristobalite SiO₂(101) with 4.9 single silanols per nm²", "series": ["Adsorption of the fluorocarbons on α-cristobalite SiO₂(101) with 4.9 single silanols per nm², changing the carbon frame", "Adsorption of C4F8 on hydroxylated crystalline oxides, changing the oxide", "Adsorption of C4F8 on hydroxylated SiO₂, changing its form and face", "Adsorption of C4F8 on the metals, nitrides and oxides that meet in selective deposition, changing the surface", "Adsorption of C4F8 on α-cristobalite SiO₂(101), changing how the surface is ended"], "definition": "The energy of the slab with one adsorbate, less those of the relaxed clean slab and the free adsorbate, so that a negative one means binding. It has no zero-point, thermal or spin–orbit term.", "method": "Plane-wave PAW DFT, with a dipole correction and Gaussian smearing of 0.01 eV, extrapolated to none. r²SCAN+rVV10 relaxed the slabs at a cutoff of 570 eV with the Γ point. rev-vdW-DF2, RPBE-D3, HSE06-D3 and ωB97M-V are self-consistent single points on those structures, at 510 eV (570 for ωB97M-V). D3 is the dftd3 library's, with zero damping for RPBE and Becke–Johnson damping for HSE06. The free adsorbate is in a box, at Γ, relaxed from a conformer that the learned potential OrbMol chose. The DFT code's cutoffs are the middle of a smooth edge, and its single points have its search for lower electronic states. The slab's runs have no spin, and that with the adsorbate was tested for a magnetic state.", "slab": "The slab was cut from the bulk crystal, with two sheets of tetrahedra. Its lowest layers are held at the bulk's places, and their cut bonds are capped with H. Its top was annealed with the learned potential PET-MAD-S 1.6, and r²SCAN+rVV10 then chose among several forms. Its cell has 64 O, 32 Si and 16 H, and one adsorbate on one side, which is 0.61 per nm².", "search": "The learned potential PET-MAD with D3 and another learned potential proposed poses from 240 starts and 48 further moves. DFT took a few steps in 10 trials, and went on to relax 4. The search was for the whole molecule, and didn't look for its reactions, whose products may lie much lower. Starts were put in contact, so a barrier may lie between the gas and a structure here.", "known_errors": "Against 14 measured energies of small molecules on hydroxylated silica, r²SCAN+rVV10 failed our check. It missed them by 0.51 eV on average (95% of their mean), mostly binding too strongly, and changes between like cases by 0.30 eV (326%). The other methods' errors in the energies were 83% in rev-vdW-DF2, 78% in RPBE-D3, 101% in HSE06-D3 and 93% in ωB97M-V. All but one of those cases set a powder against the best site of a small patch of glass, which has deep hollows and strained Si. They leave out additions across a Si–O bond, by a rule made after the first results. On quartz, the one crystal, r²SCAN+rVV10's error was 5%. None of those adsorbates had F. In 76 adsorptions of molecules on silicon and, less often, its oxide and nitride, mostly weak ones, the mean differences from our values corrected to CCSD(T) were 8% (0.05 eV) for r²SCAN+rVV10, 10% for rev-vdW-DF2, 12% for ωB97M-V, 15% for RPBE-D3 and 17% for HSE06-D3. In 70 random cases, two searches that were at least as thorough as this one differed by over 0.05 eV in five (by up to 1.2 eV, or about 50%), and in a sixth only one of them found a minimum with the molecule whole. So a lower structure is missed in a few per cent or more. In 25 cases, 1.3 to 2 times the area moved the energy by 0.02 eV on average (1%), and 0.19 at most. In 27 cases on nine crystalline faces, a slab half as thick again moved it by 0.01 eV on average (1%) and 0.08 at most, but on rutile TiO₂(110) the thickness moved it by up to 0.3 eV (12%).", "adsorption_energy_eV": {"r²SCAN+rVV10": -0.45, "rev-vdW-DF2": -0.33, "RPBE-D3": -0.22, "HSE06-D3": -0.34, "ωB97M-V": -0.44}, "agreement": "The 5 functionals agree on the sign. They span 0.23 eV, or 51% of r²SCAN+rVV10's value.", "in_r²SCAN+rVV10": {"geometry": {"about": "A bond here is a distance within 0.4 Å of the sum of two covalent radii, or 0.3 Å with H.", "binding": "No atom of it is within bonding distance of the surface, and it has no ordinary hydrogen bond.", "pair_that_comes_nearest_to_a_bond_ang": {"adsorbate F to surface Si": 3.27}, "height_of_its_lowest_F_over_the_outermost_O_ang": 0.35, "largest_move_in_the_slab_but_for_H_ang": {"O": 0.1}, "shortest_distance_to_its_periodic_images_ang": 8.88}, "parts_of_the_energy_eV": {"straining_the_slab": 0.01, "straining_the_adsorbate": 0.01, "joining_the_two_in_those_shapes": -0.47}, "rVV10's_term_within_the_whole_eV": -0.29, "bader_charges_e": {"net_on_the_adsorbate's_atoms": -0.03}, "dipole_of_the_free_adsorbate_debye": 0.0, "shift_of_the_vacuum_level_on_adsorption_eV": -0.06, "structure": {"about": "In Å, from the slab's nearest atom, with z along the outward normal.", "cell_ang": [[12.857, 0.0, 0.0], [-2.052, 12.692, 0.0], [0.0, 0.0, 29.0]], "adsorbate": ["F 1.95 2.93 3.73", "C 1.99 2.43 2.49", "F 0.78 2.52 1.91", "C 2.60 0.99 2.36", "F 3.24 0.60 3.47", "F 1.75 0.04 1.96", "C 3.57 1.52 1.25", "F 3.19 1.12 0.03", "F 4.86 1.24 1.44", "C 3.13 2.99 1.57", "F 4.06 3.66 2.27", "F 2.71 3.73 0.54"], "nearest_atoms_of_the_slab": ["H 0.00 0.00 0.00", "O 3.60 2.56 -2.39", "O 5.35 3.54 -0.63", "O 1.07 2.41 -1.67", "O 4.81 -0.79 -1.67", "O 2.26 4.74 -2.28", "O 2.21 -0.91 -2.10", "H 2.56 6.71 -0.31", "O -0.55 0.72 -0.31", "H 6.26 3.51 -0.30", "Si 2.13 3.17 -2.62", "Si 3.53 -1.77 -1.75", "Si 5.14 2.92 -2.12", "O 1.66 6.77 -0.65", "O 3.18 -2.48 -0.32", "O 5.98 1.55 -2.27", "H 5.32 6.25 -0.08", "H 0.88 -2.79 -0.30", "Si 1.42 6.11 -2.12", "Si -0.20 1.41 -1.75"]}}, "orbital_levels_from_the_vacuum_eV": {"about": "A thin slab's edges differ from a thick crystal's, and may be those of either face. An empty level within 1.2 eV of the vacuum is left out.", "r²SCAN+rVV10": {"clean_slab_over_the_whole_zone": {"highest_filled": -8.31, "lowest_empty": -1.59}, "free_adsorbate": {"highest_filled": -8.22, "lowest_empty": -1.9}, "with_the_adsorbate_on_the_mesh": {"highest_filled": -8.2, "lowest_empty": -1.98, "shares_of_those_on_the_adsorbate": [0.96, 0.95]}}, "HSE06": {"clean_slab_over_the_whole_zone": {"highest_filled": -9.17, "lowest_empty": -1.4}, "free_adsorbate": {"highest_filled": -9.23, "lowest_empty": -1.52}, "with_the_adsorbate_on_the_mesh": {"highest_filled": -9.11, "lowest_empty": -1.56, "shares_of_those_on_the_adsorbate": [0.0, 0.88]}}}, "runs_below": "They are those on the slab with its adsorbate, and any that ran out of memory. The references' had like inputs, and are left out with their warnings. The first steps were stopped after six on purpose, which the DFT code can call a failure.", "run_times": ["relaxations with a learned potential, and not DFT (124 atoms): 25 s on one shared H100.", "search for poses with the learned potential PET-MAD-S 1.6.0 and D3 (124 atoms): 2,041 s on 16 vCPUs (AMD EPYC).", "r²SCAN+rVV10 first steps from several poses in the DFT code, 3 runs (124 atoms): 173 to 444 s each on 8 vCPUs (AMD EPYC).", "r²SCAN+rVV10 relaxation, 4 runs (124 atoms): 222 to 547 s each on 8 vCPUs (AMD EPYC).", "r²SCAN+rVV10 single point (124 atoms): 271 s on 8 vCPUs (AMD EPYC).", "run in the DFT code that needed more memory: 147 s on 8 vCPUs (AMD EPYC).", "r²SCAN+rVV10 single point (124 atoms): 78 s on 16 vCPUs (AMD EPYC).", "rev-vdW-DF2 and RPBE single points (124 atoms): 47 s on 8 vCPUs (AMD EPYC).", "HSE06 single point (124 atoms): 12 s on one H200.", "ωB97M-V single point (124 atoms): 25 s on one H200."]}